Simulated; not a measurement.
{"material": "amorphous Ta₂O₅", "nominal_atomic_percent": {"O": 71.43, "Ta": 28.57}, "how_its_cells_were_made": "The learned potential PET-MAD-S 1.6 cooled 6 melts of about 98 atoms (starting temperature 3800 to 4500 K) at 83 to 98 K/ps, with its pressure corrected to DFT's, to 45% of their starting temperature, and then to 300 K in a few ps. VASP, in r²SCAN+rVV10 without spin, then relaxed each glass's atoms and volume at 0 K. Springs kept the hot anions from pairing. So fast a quench leaves more disorder than a real glass has, and the composition may really crystallise or unmix.", "cell": "Number 5 of 6. One cell's values scatter about the glass's.", "atoms_in_the_cell": {"O": 70, "Ta": 28}, "structure": {"method": "A learned potential's quench, last relaxed in r²SCAN+rVV10 by our DFT code.", "cubic_cell_side_angstrom": 11.1, "positions_angstrom": {"O": [[5.42, 1.32, 1.0], [8.83, 7.91, 9.35], [1.25, 4.14, 0.48], [9.02, 10.9, 2.34], [9.66, 3.4, 0.94], [4.47, 0.29, 9.63], [4.18, 9.25, 4.14], [3.78, 6.51, 1.19], [10.01, 2.35, 3.62], [1.25, 5.17, 5.37], [7.99, 1.32, 11.09], [8.71, 7.48, 6.81], [8.78, 1.0, 6.12], [4.29, 0.75, 3.69], [1.66, 2.62, 4.69], [8.09, 9.89, 7.55], [7.38, 5.13, 9.57], [3.87, 8.45, 9.21], [10.61, 5.68, 10.42], [6.35, 5.2, 1.57], [2.15, 1.45, 10.99], [10.76, 0.86, 0.68], [3.06, 2.78, 2.57], [0.39, 4.48, 2.82], [8.65, 7.85, 3.68], [9.03, 5.72, 1.99], [2.11, 7.94, 5.51], [2.19, 8.62, 2.19], [6.01, 7.28, 10.9], [7.19, 5.2, 7.05], [10.79, 7.38, 5.14], [5.39, 3.27, 4.09], [7.61, 1.99, 2.66], [6.66, 10.21, 10.55], [4.11, 3.91, 0.17], [9.69, 4.94, 4.88], [8.61, 3.0, 8.26], [10.65, 2.98, 6.31], [5.87, 7.7, 2.54], [5.57, 3.37, 7.01], [10.91, 2.15, 9.3], [9.88, 5.42, 8.05], [10.68, 9.76, 6.53], [10.38, 10.42, 9.33], [5.58, 10.33, 6.27], [3.22, 9.88, 7.19], [4.63, 5.57, 9.38], [6.71, 1.15, 8.27], [7.09, 5.88, 4.36], [1.77, 0.4, 8.57], [0.12, 7.81, 8.17], [1.78, 9.83, 10.5], [1.07, 4.39, 8.42], [0.35, 6.83, 1.52], [3.72, 4.28, 5.43], [6.03, 2.9, 9.93], [3.74, 1.37, 5.97], [3.53, 6.52, 3.86], [6.28, 7.47, 8.19], [1.92, 10.57, 4.92], [2.58, 6.44, 7.62], [1.7, 7.05, 10.3], [10.65, 9.14, 0.77], [7.56, 3.46, 5.29], [6.46, 10.28, 2.32], [8.02, 8.17, 1.36], [4.78, 6.25, 6.33], [6.86, 0.74, 4.67], [4.41, 9.15, 1.09], [10.89, 9.35, 3.52]], "Ta": [[3.77, 10.61, 5.52], [9.19, 1.66, 1.35], [8.37, 2.02, 4.59], [7.9, 6.56, 8.41], [7.39, 6.47, 2.55], [0.64, 6.17, 8.96], [5.83, 4.54, 5.54], [2.8, 6.14, 5.63], [0.56, 0.63, 10.07], [9.79, 9.12, 8.16], [7.14, 0.14, 6.76], [1.24, 8.25, 0.63], [3.54, 2.57, 4.48], [9.14, 6.68, 5.16], [0.16, 3.77, 4.52], [3.94, 8.04, 2.77], [10.68, 5.09, 1.16], [5.97, 0.83, 2.81], [4.42, 6.96, 8.22], [9.49, 9.17, 2.26], [3.11, 10.25, 9.07], [6.22, 8.92, 0.72], [6.15, 1.03, 10.35], [6.9, 3.62, 8.41], [2.63, 3.0, 0.79], [0.69, 9.14, 5.16], [10.47, 3.54, 8.02], [5.03, 5.62, 0.26]]}}, "density": {"method": "The volume that VASP's r²SCAN+rVV10 gave after the learned potential's quench.", "known_error": "It was 4% from the measured density (root mean square) in 45 oxide glasses and dense films.", "g_per_cm3": 7.51}, "thermal_conductivity": {"method": "Calculated by the harmonic theory of Allen and Feldman, in r²SCAN+rVV10 without spin, by our plane-wave PAW DFT code. That relaxed the cell's atoms again at its volume, to 0.003 eV/Å, and found its force constants by perturbation theory, at 500 eV and Γ. They were interpolated to 4×4×4 wavevectors, with the long-ranged forces of the Born charges. A mode's diffusivity sums its couplings to the others by the heat flux, and we gave that sum's delta function a Gaussian's standard deviation of 1.1 meV, which is four spacings of the lower half of the modes. The modes have Bose–Einstein statistics, and the structure is frozen at every temperature. Anharmonicity, the long free paths of sound waves, any electrons' heat and a film's interfaces are left out.", "known_error": "It usually reads low, and it failed its check on films. For about 55 bulk oxide glasses at room temperature, it gave a median 0.8 of the measured value, and 0.65 to 1.1 for eight in ten. About a quarter of those were measured as diffusivities, which we multiplied by our own heat capacities. For 19 oxide and nitride films the median was 0.8 too, but that range was 0.5 to 1.6, and it predicted the changes between one laboratory's films no better than assuming none. In–Zn and In–Ga–Zn oxides read 0.45 to 0.75, and no oxide of Hf or Zr could be checked. Other temperatures are nearly unchecked, and the cold values can be much lower still, as Si₃N₄'s was at 100 K.", "at_300_k_w_per_m_k": 0.632, "along_x_y_and_z_at_300_k_w_per_m_k": [0.673, 0.61, 0.612], "by_temperature_w_per_m_k": {"100 K": 0.342, "150 K": 0.45, "200 K": 0.529, "250 K": 0.587, "300 K": 0.632, "400 K": 0.692, "500 K": 0.728, "600 K": 0.751}}, "dielectric_response": {"method": "Perturbation theory in r²SCAN+rVV10 by our DFT code, on a shifted 2×2×2 mesh, with the ions' part from the harmonic modes at Γ. One soft mode can dominate that part in a cell.", "known_error": "These weren't themselves checked against measurements. In 356 oxide cells both constants were a median 2% above those of a method in VASP, whose static constant erred by about 25% against measured oxides. That one was 1.6 to 1.8 times too high for five of nine films with much La or Zr, and only 0.4 to 0.6 of the four highest measured constants, those of Nb₂O₅, SrTa₂O₆, LaLuO₃ and a bismuth borate.", "electronic_dielectric_constant": 4.3, "static_dielectric_constant": 23.5, "mean_born_charges_e": {"O": -2.51, "Ta": 6.29}}, "run_times": ["r²SCAN+rVV10 relaxation, perturbation theory with a field and Allen–Feldman sums in our DFT code (98 atoms): 702 s on 16 vCPUs (AMD EPYC)."]}